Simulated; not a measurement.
{"formula": "AgAu2Zn", "space_group": "Cmmm", "property": "relaxed structure and formation energy", "method": {"name": "r²SCAN", "program": "dft", "known_error": "On alloys and other crystals with few anions or none in our tests, it missed measured formation enthalpies by 0.05 eV per atom and volumes by 1.5% on average. Its competing phases and elements may have used any of our builds. Put on one zero, their energies agreed within 0.13 meV per atom in nine of ten, but about one magnetic run in fifty ended in another state."}, "notes": ["A learned potential took the relaxation's first steps, and DFT finished it. No distortion of lower symmetry was looked for, except any that an order of spins or orbitals brings, so the crystal may be unstable against one.", "The values with spin–orbit coupling rest on a further run, with no atom moved. All the others leave it out.", "The hull is built from a list of measured and predicted phases of these elements, in the same method. Most of those were relaxed by a learned potential and then loosely by DFT, which in a few left the potential's cell as it was.", "In our tests the cohesive energies of 22 transition metals missed by 0.4 eV per atom on average, and a compound carries its elements' errors in proportion.", "The states at the Fermi level are averaged over about 0.1 eV.", "The formation energy is relative to fcc Ag, fcc Au and hcp Zn."], "structure": {"cell": {"a": 5.758, "b": 7.752, "c": 2.979}, "sites": [["Ag", "2a", 0, 0, 0], ["Au", "4f", 0.25, 0.25, 0.5], ["Zn", "2b", 0.5, 0, 0]], "relaxed_in": "r²SCAN", "before_relaxation": {"source": "a calculated one from the Alexandria database", "space_group": "Cmmm", "cell": {"a": 5.904, "b": 7.581, "c": 3.073}, "sites": [["Ag", "2a", 0, 0, 0], ["Au", "4f", 0.25, 0.25, 0.5], ["Zn", "2b", 0.5, 0, 0]]}}, "values": {"formation_energy_eV_per_atom": -0.126, "energy_above_hull_meV_per_atom": 36, "cohesive_energy_eV_per_atom": 2.92, "band_gap_eV": 0.0, "states_at_fermi_level_per_eV_per_atom": 0.26, "unenhanced_sommerfeld_coefficient_mJ_per_K2_per_mol_of_atoms": 0.62, "density_g_per_cm3": 14.16, "volume_Å3_per_atom": 16.62, "magnetic_order": "none", "formation_energy_with_spin_orbit_eV_per_atom": -0.128, "band_gap_with_spin_orbit_eV": 0.0, "states_at_fermi_level_with_spin_orbit_per_eV_per_atom": 0.27, "dimensions_of_bonding": 3, "is_polar": false, "nearest_neighbours_Å": {"Ag–Au": 2.84, "Au–Zn": 2.84}, "neighbours": {"Ag": "8 Au at 2.84 Å, 2 Zn at 2.88 Å and 2 Ag at 2.98 Å [cuboctahedron]", "Au": "4 Ag at 2.84 Å, 4 Zn at 2.84 Å and 4 Au (2 at 2.88 and 2 at 2.98 Å) [cuboctahedron]", "Zn": "8 Au at 2.84 Å, 2 Ag at 2.88 Å and 2 Zn at 2.98 Å [cuboctahedron]"}, "lowest_mixture_of_other_formulas": [{"formula": "Ag4Au5Zn", "space_group": "P4/mmm", "share_of_atoms": 0.625, "formation_energy_eV_per_atom": -0.11, "structure_is_from": "Alexandria"}, {"formula": "AuZn", "space_group": "P2_13", "share_of_atoms": 0.375, "formation_energy_eV_per_atom": -0.232, "structure_is_by_analogy": true}], "energy_above_that_mixture_meV_per_atom": 30}, "notes_on_the_results": {"notes": ["The crystal lies 36 meV per atom above another structure of this formula, one built by analogy with a form of CuAgAu₂, in space group P4/mmm. That structure has a formation energy of −0.162 eV per atom and 16.5 Å³ per atom, and is listed with 4 atoms in its primitive cell. On its own mesh of k-points, that structure's gap is zero in r²SCAN.", "The AuZn in the mixture lies 10 meV per atom below a measured form, which is in space group Pm-3m (COD 1510322).", "No lower state came from starting with parallel spins."]}, "run_times": {"relaxation_and_ground_state": ["The learned potential PET-MAD, first guess at the structure, which DFT may not use (4 atoms): 12 s on 4 vCPUs (Intel Xeon).", "r²SCAN single point, 4 runs (4 atoms): from 8 s (120 k-points, spin-polarised) to 17 s (432 k-points, spin-polarised, light settings) on 4 vCPUs (Intel Xeon), summing to 48 s.", "r²SCAN relaxation (4 atoms, 600 k-points, 5 steps): 20 s on 4 vCPUs (Intel Xeon).", "r²SCAN relaxation (4 atoms, 3,072 k-points, 7 steps): 22 s on 16 vCPUs (Intel Xeon).", "r²SCAN single point with band energies (4 atoms, 704 k-points, bands at 464 k-points): 14 s on 4 vCPUs (Intel Xeon).", "r²SCAN single point with density of states (4 atoms, 2,000 k-points): 39 s on 4 vCPUs (Intel Xeon).", "r²SCAN+SOC single point with density of states (4 atoms, 2,000 k-points): 26 s on 16 vCPUs (Intel Xeon).", "Together these used 22 vCPU-minutes."]}}